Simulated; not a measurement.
{"formula": "BaAg2O2", "space_group": "I4_1/amd", "property": "point defect", "of": {"defect": "C on O's site"}, "method": {"name": "HSE06 supercell at one k-point, with the atoms held where r²SCAN left them after a search in PBEsol, and corrected for its size", "program": "VASP 6.6.1, with our DFT code for the band gap and the permittivities, and pydefect 0.10.1 for the correction"}, "notes": ["Charges from +4 to −2 were calculated, in a supercell of 50 atoms whose images lie 10.7 Å apart. There, at one mean-value k-point, away from Γ, VASP relaxed 24 defect structures with PBEsol, and then, with r²SCAN, the best at each charge that the defect held. A relaxation stops, often at its first step in the second functional, once it is predicted to gain under 4 meV more in the first or 8 meV in the second, and that gain is counted. One that runs out of steps may have up to 50 meV left. The size correction (after Kumagai and Oba) uses a static permittivity of 10.4 to 19.9 by axis.", "The remaining notes are on the crystal's structure and ground state.", "r²SCAN puts Cu's and Ag's filled d levels too high, so such a compound's gap is typically 0.8 to 1.5 eV too narrow, and can close."], "caution": "Some of these results are doubtful; see the notes after them.", "structure": {"origin_choice": 2, "cell": {"a": 5.856, "c": 10.813}, "sites": [["Ag", "8c", 0, 0, 0], ["Ba", "4b", 0, 0.25, 0.375], ["O", "8e", 0, 0.25, 0.1363]], "relaxed_in": "r²SCAN", "starting_structure": "a calculated one from the Materials Project"}, "values": {"host_band_gap_eV": 3.06, "stable_charges": [3, 2, 1, 0, -1, -2], "further_charges_may_be_stable": true, "transition_levels": [{"charges": "+3/+2", "above_valence_band_eV": 0.62, "below_conduction_band_eV": 2.44}, {"charges": "+2/+1", "above_valence_band_eV": 0.8, "below_conduction_band_eV": 2.25}, {"charges": "+1/0", "above_valence_band_eV": 1.38, "below_conduction_band_eV": 1.68}, {"charges": "0/-1", "above_valence_band_eV": 2.29, "below_conduction_band_eV": 0.77}, {"charges": "-1/-2", "above_valence_band_eV": 2.78, "below_conduction_band_eV": 0.28}]}, "ground_state": {"method": "r²SCAN", "program": "our DFT code", "energy_above_hull_meV_per_atom": 17, "magnetic_order": "none"}, "notes_on_the_results": {"notes": ["VASP then ran HSE06 on seven of the defect's structures and on the perfect cell, with the atoms held. Those are the states that were stable in r²SCAN or might become so, and the hybrid hasn't tested any other charge. The valence-band top is the perfect cell's highest level, moved by r²SCAN's step from its k-point to the true top, and the gap of 3.1 eV is HSE06's by our DFT code.", "A charge of +4 isn't counted, since its last carriers may belong to the host, and stay near the defect only in so small a cell. But it may be a real state of the defect.", "As the Fermi level rises through the gap, the defect's charge seems to go from +4 to +3, then +2, then +1, then 0, then −1, then −2. (+4/+3) isn't settled, and came out 0.28 eV above the valence-band top and 2.78 eV below the conduction-band bottom. (+3/+2) lies 0.62 eV above the valence-band top and 2.44 eV below the conduction-band bottom. (+2/+1) lies 0.80 eV above the valence-band top and 2.25 eV below the conduction-band bottom. (+1/0) lies 1.38 eV above the valence-band top and 1.68 eV below the conduction-band bottom. (0/−1) lies 2.29 eV above the valence-band top and 0.77 eV below the conduction-band bottom. (−1/−2) lies 2.78 eV above the valence-band top and 0.28 eV below the conduction-band bottom.", "Counting from the valence-band top, the study from r²SCAN's energies, in the same gap, has (+3/+2) at 0.74 eV; (+2/+1) at 1.10 eV; (+1/0) at 1.54 eV; (0/−1) at 2.27 eV; (−1/−2) at 2.70 eV.", "At a charge of −2, it has 1 O at 1.34 Å, 2 Ag at 2.11 Å and 2 Ba at 2.77 to 2.88 Å, where O had 2 Ag at 2.08 Å and 3 Ba at 2.58 to 2.93 Å (of which 1 Ba is now 3.54 Å away), and lies 0.3 Å off the site, and one O atom has moved 2.7 Å towards the defect's site. At a charge of −1, with one unpaired electron and 63% of the atoms' spin on one C, one O and one Ag, it has 1 O at 1.30 Å, 2 Ag at 2.17 Å and 1 Ba at 2.88 Å, where O had 2 Ag at 2.08 Å and 3 Ba at 2.58 to 2.93 Å (of which 2 Ba are now 2.81 to 3.57 Å away), and lies 0.3 Å off the site, and one O atom has moved 2.9 Å towards the defect's site. At a charge of 0, it has 1 O at 1.24 Å, 2 Ag at 2.19 to 2.24 Å and 1 Ba at 2.97 Å, where O had 2 Ag at 2.08 Å and 3 Ba at 2.58 to 2.93 Å (of which 2 Ba are now 2.89 to 3.62 Å away), and lies 0.3 Å off the site, and one O atom has moved 3.0 Å towards the defect's site. At a charge of +1, with one unpaired electron and 73% of the atoms' spin on one C, one O and two Ag, it has 1 O at 1.22 Å and 2 Ag at 2.05 Å, where O had 2 Ag at 2.08 Å and 3 Ba at 2.58 to 2.93 Å (of which 3 Ba are now 3.32 to 3.37 Å away), and lies 0.6 Å off the site, and one O atom has moved 3.1 Å towards the defect's site. At a charge of +2, it has 1 O at 1.19 Å and 2 Ag at 2.03 to 2.08 Å, where O had 2 Ag at 2.08 Å and 3 Ba at 2.58 to 2.93 Å (of which 3 Ba are now 3.37 to 3.50 Å away), and lies 0.8 Å off the site, and one O atom has moved 3.3 Å towards the defect's site.", "At a charge of +4, HSE06 leaves a force of 1.1 eV/Å, net of any in the perfect cell, on an atom, so that state might gain up to some tenths of an eV by relaxing.", "That near the valence-band top, and at so high a charge, (+4/+3) may not lie in the gap at all, given the error of the correction for the cell's size. That near the conduction-band bottom, and at so high a charge, (−1/−2) may not lie in the gap at all, given the error of the correction for the cell's size.", "No charge more positive than +4 was calculated, though it may reach one, so a level may be missing. Only the nearest neighbours are listed, so longer bonds may be left out.", "In r²SCAN another spin lay about as low at a charge of 0. The hybrid wasn't run with that spin, so such a charge may be more stable than it seems here.", "The charge +2 is stable by only 0.09 eV, which is within this method's error, so it may not be stable at all. HSE06 often makes so wide a gap too narrow, by a few tenths of an eV or, in the widest, by over 2 eV, so levels may lie further from one edge or both than is given, and one just inside the true gap may be missed."], "on_the_method": {"known_error": "Only two deep acceptors' levels were checked, which were 0.06 and 0.13 eV deeper than measured."}}, "run_times": {"this_property": ["Our DFT code, r²SCAN single point (10 atoms, 75 k-points): 5 s on 4 vCPUs (Intel Xeon Platinum 8488C).", "Our DFT code, HSE06 single point (10 atoms, 75 k-points): 20 s on 16 vCPUs (AMD EPYC).", "Our DFT code, r²SCAN single point with band energies (10 atoms, 5×5×5 k-mesh, bands at 4 k-points): 8 s on 4 vCPUs (AMD EPYC).", "Our DFT code, r²SCAN DFPT Γ-point phonons, permittivity and Born charges with their ground state (10 atoms, 75 k-points, further k-points of its own for the field's response): 18 s on 16 vCPUs (AMD EPYC).", "pydefect, finite-size charge corrections, 31 runs: 2 to 3 s each on 4 vCPUs, summing to 71 s.", "Its runs, timed or not, include those on the perfect crystal, and the semilocal search for the defect's structures."]}}